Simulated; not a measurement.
{"property": "core-level binding energies and their shifts (XPS)", "surface": "amorphous InGaZnO₄ with 6.9 OH per nm²", "species": "MgCp2 (bis(cyclopentadienyl)magnesium), adsorbed whole. Its Mg is bonded to 2 O of the surface; 1 of its C is bonded to 1 In of the surface. Within the adsorbate 4 Mg–C bonds opened. Within the slab 1 In–O and 1 Zn–O bonds opened and 1 Ga–O and 1 Zn–O bonds formed.", "structure_from": "r²SCAN+rVV10 in our DFT code relaxed it, after a search with a learned potential. It's the lowest structure found in which the adsorbate stays whole, and its reactions, which may lead lower, weren't searched for. In that functional it lies at -2.14 eV from the clean slab and the free adsorbate.", "series": ["Core levels after adsorption of the compounds MCp2 on amorphous InGaZnO₄ with 6.9 OH per nm², changing the central atom M", "Core levels after adsorption of MgCp2 on hydroxylated amorphous oxides, changing the oxide"], "slab": "The slab was cut from a glass that the learned potential PET-MAD-S 1.6 quenched from the melt, and that r²SCAN+rVV10 relaxed to zero stress. Its lower part is held, and carries three split water molecules. That potential placed the water, and annealed the slab, and r²SCAN+rVV10 then chose among several forms. Here its cell has 55 O, 12 Zn, 12 In, 12 Ga, 24 H, Mg and 10 C in all, on 1.16 nm², which makes 0.86 of the added species per nm². This is one patch of 1.2 nm² of one glass, whose sites differ from each other and from other patches'. The clean face is metastable, as a rearranged form of a slab of 105 atoms lies about 0.4 eV lower in r²SCAN+rVV10.", "definition": "A binding energy is the energy that takes one electron out of that atom's core shell, with the other electrons relaxed and the nuclei held, as in the main line of an X-ray photoelectron spectrum (XPS). It counts from the clean face's vacuum level, with the substrate's own lines held where they are on the clean face, as spectra are aligned in practice. A measured spectrum counts from the sample's Fermi level, and so lies several eV lower, so it's the distances between the lines here, the substrate's included, that compare with one. A shift is this line less the other, so that a positive one is a higher binding energy. Its initial-state part is the change in the depth of the shell's Kohn–Sham level without a hole, and its final-state part is the rest, which is negative where the hole is better screened. Satellites, multiplets and vibrations are left out.", "method": "Plane-wave PAW DFT in VASP 6.6.1, in r²SCAN, HSE06 and PBEsol, all on that one structure, with a cutoff of 450 eV, real-space projectors, Gaussian smearing of 0.05 eV, the Γ point, and the Coulomb kernel cut off across the vacuum. The PAW files are O, Zn, In_d, Ga_d, H, Mg_GW and C. Each energy is the difference of two self-consistent total energies, with and without the hole (ΔSCF). The hole is spherical and has no spin, and the rest of the core is frozen. The runs have no spin. The electron leaves the slab. Our own classical correction turns the thin slab, with a hole in every cell, into a thick solid with one hole. It treats the hole as a charge in a layered dielectric (after Komsa and Pasquarello, Phys. Rev. Lett. 110, 095505, 2013), whose permittivity is the slab's own answer to a field in r²SCAN. With a hole the bands' fillings are held, with few or no empty bands, so VASP's warnings of too few bands and of their order are expected. The energy is minimised until a step gains under 3 meV, or for at most 16 steps (twice, if those still gain over 30), in PBEsol from the ground state's orbitals, and then in each other functional from the last one's. That aims at the state which grows out of the ground state, though where the hole pulls an empty level down, electrons can drift into it. Charges are Bader's, from critic2, and count the hole's own. They're only a rough guide to a shift, since a hole makes its atom's basin swell, and the border between two atoms of one element moves easily. So a species' gain of Bader electrons overstates what the hole draws from the slab, most of all where its atom is bonded to the surface. A bond here is a distance within about 0.4 Å of the sum of two covalent radii.", "scale": "The calculation gives only differences, so each functional is made to match one measured line of each element, which no shift depends on: Mg 2p3/2 at 49.5 eV from the Fermi level in magnesium (as given by the X-Ray Data Booklet), with HSE06 made to match r²SCAN on MgCp2 gas instead; C 1s at 290.84 eV in CH4 gas (as given by Wang and Chong, 2025); O 1s at 539.9 eV in H2O gas (as given by Ozaki et al., 2016); In 3d5/2 at 443.9 eV from the Fermi level in indium (as given by the X-Ray Data Booklet), with HSE06 made to match r²SCAN on InMe3 gas instead; Ga 2p3/2 at 1116.4 eV from the Fermi level in gallium (as given by the X-Ray Data Booklet), with HSE06 made to match r²SCAN on GaMe3 gas instead; Zn 2p3/2 at 1021.8 eV from the Fermi level in zinc (as given by the X-Ray Data Booklet), with HSE06 made to match r²SCAN on ZnMe2 gas instead. ", "known_errors": "Our lab check was on OH, water and small molecules on oxides, half of them on TiO₂. r²SCAN missed 14 measured shifts between two lines of one element in one sample by 0.30 eV on average, or 11% of their mean size (HSE06 by 0.31 eV and PBEsol by 0.29 eV), and by 1.1 at most, and had the right sign in 14 of the 14 of 0.2 eV or more. It missed 4 distances between lines of unlike elements by 0.34 eV on average, or 0.16% (HSE06 by 0.26 eV and PBEsol by 0.53 eV), and by 0.5 at most. That met our own marks. It had no case like this one, with such a species on this sort of substrate, so these values' errors may be larger. The scale of Mg, In, Ga and Zn is set in a metallic crystal, and carries over to other materials less well. On such scales r²SCAN's binding energies of gases were off from measurements by -0.1 to +0.1 eV for Sn, -1.2 to -0.3 eV for Ti, -1.1 to -0.3 eV for Cr, +0.3 to +0.4 eV for Fe and +0.2 to +0.9 eV for Co (at most 0.3%), and no other element was tested. A distance between such a line and another element's has that error too, and shifts between like compounds should be surer. On the molecules by which we chose the PAW files, r²SCAN's shifts differed on average from those of all-electron PySCF, whose whole core relaxes, by 0.29 eV for Mg (12%; 4 molecules; 0.07 eV in the final-state part alone), 0.05 eV for C (1%; 10 molecules; 0.03 eV in the final-state part alone), 0.03 eV for O (2%; 8 molecules; 0.05 eV in the final-state part alone), 0.04 eV for In (2%; 3 molecules; 0.08 eV in the final-state part alone), 0.04 eV for Ga (2%; 4 molecules; 0.29 eV in the final-state part alone) and 0.14 eV for Zn (6%; 3 molecules; 0.29 eV in the final-state part alone). In tests on a few insulators and semiconductors, a line moved by 0.03 eV on average and 0.16 at most with the holes twice as far apart, at the same coverage (21 holes, in PBEsol); by 0.03 eV on average and 0.10 at most with a thicker slab (9 holes, in PBEsol); by 0.01 eV on average and 0.08 at most with a finer k-mesh (15 holes, in PBEsol); by 0.03 eV on average and 0.13 at most with a cutoff of 600 eV and exact projectors (9 holes, in r²SCAN). Between our thin slabs of one compound, the distance of the substrate's own lines from each other varies by up to about 0.4 eV (0.7 in SrTiO₃). No shift of a surface species from a free molecule was checked against measurements, and such a one also has the error of the face's vacuum level. The lines are for this coverage, and include the field of the species in the other cells. In three PBEsol tests outside metals, a quarter of the coverage moved a line by 0.14 to 0.37 eV, or 14 to 27% of the species' change to the vacuum level. A line also depends on its structure: bonds 0.02 Å shorter moved one molecule's Hf 4f by 0.22 eV.", "doubts_on_the_structure": ["It counts as whole, but has 4 Mg–C bonds stretched by over 18%, and so has gone part of the way to a reaction."], "not_calculated": "The lines of 1 further sort of atom in or beside the species.", "substrate": {"about": "Its own lines are of a hole on one atom near the clean slab's middle, which is only 5 Å under its outermost atoms, moved by their initial-state shifts to the mean of that element's atoms there.", "binding_energy_eV": {"In 3d5/2": {"r²SCAN": 448.97, "HSE06": 449.05, "PBEsol": 448.82}, "Ga 2p3/2": {"r²SCAN": 1121.72, "HSE06": 1121.84, "PBEsol": 1121.49}, "Zn 2p3/2": {"r²SCAN": 1025.85, "HSE06": 1025.97, "PBEsol": 1025.75}, "O 1s": {"r²SCAN": 534.55, "HSE06": 534.54, "PBEsol": 534.64}}, "standard_deviation_of_those_atoms'_levels_in_r²SCAN_eV": {"In": 0.35, "Ga": 0.36, "Zn": 0.21, "O": 0.43}, "electronic_permittivity_in_the_slab's_middle_in_r²SCAN": 4.0, "change_of_the_vacuum_level_from_the_clean_face's_in_r²SCAN_eV": 0.38}, "lines": [{"line": "Mg 2p3/2", "atom": "Mg1", "which_is": "Mg in MgCp2, bonded to 6 C, and to 2 O of the surface", "atoms_like_it_with_itself": 1, "bond_lengths_ang": {"C": [2.34, 2.34, 2.4, 2.4, 2.43, 2.56], "surface O": [2.0, 2.04]}, "height_over_the_clean_face's_outermost_heavy_atom_ang": 0.2, "binding_energy_eV": {"r²SCAN": 55.31, "HSE06": 55.42, "PBEsol": 55.07}, "shifts": [{"from": "free MgCp2's Mg bonded to 10 C", "eV": {"r²SCAN": -1.36, "HSE06": -1.24, "PBEsol": -1.43}, "initial-state_part_in_r²SCAN_eV": -0.43, "final-state_part_in_r²SCAN_eV": -0.93}], "in_r²SCAN": {"bader_charge_without_and_with_the_hole_e": [1.68, 2.15], "species'_gain_of_bader_electrons_with_the_hole": 0.21, "correction_for_the_hole's_images_already_included_eV": 2.98}}, {"line": "C 1s", "atom": "C2", "which_is": "C in MgCp2, bonded to H and 2 C, and to In of the surface", "atoms_like_it_with_itself": 1, "bond_lengths_ang": {"H": [1.09], "C": [1.44, 1.47], "surface In": [2.31]}, "height_over_the_clean_face's_outermost_heavy_atom_ang": 0.6, "binding_energy_eV": {"r²SCAN": 289.0, "HSE06": 289.08, "PBEsol": 289.09}, "shifts": [{"from": "free MgCp2's C bonded to H, 2 C and Mg", "eV": {"r²SCAN": -0.97, "HSE06": -0.93, "PBEsol": -0.99}, "initial-state_part_in_r²SCAN_eV": 0.34, "final-state_part_in_r²SCAN_eV": -1.31}], "in_r²SCAN": {"bader_charge_without_and_with_the_hole_e": [-0.29, -1.27], "species'_gain_of_bader_electrons_with_the_hole": 0.28, "correction_for_the_hole's_images_already_included_eV": 2.94}}, {"line": "C 1s", "atom": "C3", "which_is": "C in MgCp2, bonded to H, 2 C and Mg", "atoms_like_it_with_itself": 5, "bond_lengths_ang": {"H": [1.08], "C": [1.42, 1.42], "Mg": [2.34]}, "height_over_the_clean_face's_outermost_heavy_atom_ang": 2.4, "binding_energy_eV": {"r²SCAN": 288.54, "HSE06": 288.61, "PBEsol": 288.61}, "shifts": [{"from": "free MgCp2's C bonded to H, 2 C and Mg", "eV": {"r²SCAN": -1.43, "HSE06": -1.4, "PBEsol": -1.48}, "initial-state_part_in_r²SCAN_eV": -0.52, "final-state_part_in_r²SCAN_eV": -0.91}], "in_r²SCAN": {"bader_charge_without_and_with_the_hole_e": [-0.19, -1.29], "species'_gain_of_bader_electrons_with_the_hole": 0.12, "range_of_the_like_atoms'_initial-state_shifts_from_this_one_eV": [-0.06, 0.04], "correction_for_the_hole's_images_already_included_eV": 3.17}}, {"line": "C 1s", "atom": "C4", "which_is": "C in MgCp2, bonded to H, 2 C and Mg", "atoms_like_it_with_itself": 1, "bond_lengths_ang": {"H": [1.09], "C": [1.39, 1.47], "Mg": [2.56]}, "height_over_the_clean_face's_outermost_heavy_atom_ang": 0.0, "binding_energy_eV": {"r²SCAN": 288.76, "HSE06": 288.84, "PBEsol": 288.81}, "shifts": [{"from": "free MgCp2's C bonded to H, 2 C and Mg", "eV": {"r²SCAN": -1.21, "HSE06": -1.17, "PBEsol": -1.28}, "initial-state_part_in_r²SCAN_eV": 0.12, "final-state_part_in_r²SCAN_eV": -1.33}], "in_r²SCAN": {"bader_charge_without_and_with_the_hole_e": [-0.16, -1.29], "species'_gain_of_bader_electrons_with_the_hole": 0.19, "correction_for_the_hole's_images_already_included_eV": 2.92}}, {"line": "C 1s", "atom": "C5", "which_is": "C in MgCp2, bonded to H and 2 C", "atoms_like_it_with_itself": 3, "bond_lengths_ang": {"H": [1.08], "C": [1.39, 1.42]}, "height_over_the_clean_face's_outermost_heavy_atom_ang": 0.5, "binding_energy_eV": {"r²SCAN": 288.64, "HSE06": 288.74, "PBEsol": 288.67}, "shifts": [{"from": "free MgCp2's C bonded to H, 2 C and Mg", "eV": {"r²SCAN": -1.33, "HSE06": -1.27, "PBEsol": -1.41}, "initial-state_part_in_r²SCAN_eV": -0.05, "final-state_part_in_r²SCAN_eV": -1.28}], "in_r²SCAN": {"bader_charge_without_and_with_the_hole_e": [-0.14, -1.25], "species'_gain_of_bader_electrons_with_the_hole": 0.21, "range_of_the_like_atoms'_initial-state_shifts_from_this_one_eV": [-0.11, 0.18], "correction_for_the_hole's_images_already_included_eV": 2.94}}, {"line": "O 1s", "atom": "O6", "which_is": "surface O bonded to H and 2 Zn, and to Mg of the species", "atoms_like_it_with_itself": 2, "bond_lengths_ang": {"H": [0.96], "Zn": [1.99, 2.24], "species Mg": [2.0]}, "height_over_the_clean_face's_outermost_heavy_atom_ang": -0.3, "binding_energy_eV": {"r²SCAN": 536.4, "HSE06": 536.37, "PBEsol": 536.41}, "shifts": [{"from": "the substrate's own line", "eV": {"r²SCAN": 1.85, "HSE06": 1.84, "PBEsol": 1.76}, "initial-state_part_in_r²SCAN_eV": 0.56, "final-state_part_in_r²SCAN_eV": 1.29}], "in_r²SCAN": {"bader_charge_without_and_with_the_hole_e": [-1.33, null], "range_of_the_like_atoms'_initial-state_shifts_from_this_one_eV": [0.0, 0.27], "correction_for_the_hole's_images_already_included_eV": 2.85}}, {"line": "In 3d5/2", "atom": "In7", "which_is": "surface In bonded to 4 O, and to C of the species", "atoms_like_it_with_itself": 1, "bond_lengths_ang": {"O": [2.05, 2.14, 2.17, 2.22], "species C": [2.31]}, "height_over_the_clean_face's_outermost_heavy_atom_ang": -1.3, "binding_energy_eV": {"r²SCAN": 449.35, "HSE06": 449.42, "PBEsol": 449.22}, "shifts": [{"from": "the substrate's own line", "eV": {"r²SCAN": 0.37, "HSE06": 0.36, "PBEsol": 0.4}, "initial-state_part_in_r²SCAN_eV": 0.4, "final-state_part_in_r²SCAN_eV": -0.03}], "in_r²SCAN": {"bader_charge_without_and_with_the_hole_e": [1.8, 2.16], "correction_for_the_hole's_images_already_included_eV": 2.78}}, {"line": "Ga 2p3/2", "atom": "Ga8", "which_is": "surface Ga bonded to 5 O", "atoms_like_it_with_itself": 1, "bond_lengths_ang": {"O": [1.86, 1.89, 1.98, 1.99, 2.03]}, "height_over_the_clean_face's_outermost_heavy_atom_ang": -4.4, "binding_energy_eV": {"r²SCAN": 1121.96, "HSE06": 1122.12, "PBEsol": 1121.74}, "shifts": [{"from": "the substrate's own line", "eV": {"r²SCAN": 0.24, "HSE06": 0.27, "PBEsol": 0.25}, "initial-state_part_in_r²SCAN_eV": 0.09, "final-state_part_in_r²SCAN_eV": 0.15}], "in_r²SCAN": {"bader_charge_without_and_with_the_hole_e": [1.93, 2.31], "correction_for_the_hole's_images_already_included_eV": 2.59}}, {"line": "Zn 2p3/2", "atom": "Zn9", "which_is": "surface Zn bonded to 4 O", "atoms_like_it_with_itself": 1, "bond_lengths_ang": {"O": [1.86, 1.96, 1.99, 2.06]}, "height_over_the_clean_face's_outermost_heavy_atom_ang": -0.8, "binding_energy_eV": {"r²SCAN": 1026.19, "HSE06": 1026.32, "PBEsol": 1026.09}, "shifts": [{"from": "the substrate's own line", "eV": {"r²SCAN": 0.34, "HSE06": 0.34, "PBEsol": 0.34}, "initial-state_part_in_r²SCAN_eV": 0.07, "final-state_part_in_r²SCAN_eV": 0.27}], "in_r²SCAN": {"bader_charge_without_and_with_the_hole_e": [1.31, 1.91], "correction_for_the_hole's_images_already_included_eV": 2.78}}], "agreement_of_the_functionals": {"shifts_whose_sign_they_agree_on": 9, "shifts_whose_sign_they_disagree_on": 0, "their_mean_span": "0.08 eV, or 8% of the shifts' mean size"}, "clean_face's_top_atoms'_binding_energies_in_r²SCAN_eV": ["O bonded to H, Ga and In, 2.7 Å deep: 535.99", "O bonded to H, Ga and In, 0.3 Å deep: 537.20", "Ga bonded to 4 O, 2.0 Å deep: 1121.90", "Ga bonded to 4 O, 2.5 Å deep: 1122.23", "Zn bonded to 4 O, 1.8 Å deep: 1026.25", "In bonded to 5 O, 1.4 Å deep: 449.67", "O bonded to H and Ga, 0.0 Å deep: 536.09", "O bonded to H and Ga, 0.4 Å deep: 536.46", "O bonded to H and 2 Zn, 1.8 Å deep: 536.45", "O bonded to H, In and Zn, 0.5 Å deep: 535.83", "Ga bonded to 5 O, 1.8 Å deep: 1122.26"], "structure": {"about": "In Å, with z along the outward normal. The atoms with lines are numbered, and the rest of the species and the slab's nearest atoms follow.", "cell_ang": [[10.829, 0.0, 0.0], [0.318, 10.751, 0.0], [0.0, 0.0, 25.0]], "atoms": ["Mg1 0.00 0.00 0.00", "C2 -0.27 3.27 0.32", "C3 0.64 -0.67 2.15", "C4 0.79 2.42 -0.24", "C5 2.00 2.86 0.28", "O6 -1.77 0.76 -0.54", "In7 -0.79 4.54 -1.53", "Ga8 -6.66 -1.49 -4.61", "Zn9 -3.27 -0.43 -1.08", "C 1.20 -1.59 1.23", "C 0.14 -2.31 0.62", "C -1.07 -1.84 1.18", "C -0.76 -0.83 2.12", "H 2.25 -1.75 1.04", "H 0.26 -3.07 -0.13", "H -2.07 -2.15 0.91", "H -1.48 -0.27 2.71", "H 1.19 0.02 2.78", "C 0.39 4.14 1.26", "C 1.75 3.90 1.21", "H -0.12 4.82 1.93", "H 2.50 4.41 1.80", "H 2.97 2.48 -0.01", "H 0.73 1.85 -1.16", "H -1.29 2.95 0.50", "H -2.26 1.34 0.05", "O -6.65 -3.34 -4.60", "O -3.64 -2.24 -0.99", "O -7.91 -0.36 -3.76", "O -4.49 0.93 -0.38", "O -5.04 -0.72 -5.43", "O -7.53 -1.27 -6.39", "O -5.71 -1.27 -2.84", "O 0.04 -0.36 -2.01", "O -1.14 3.05 -2.90", "H -7.38 -0.81 -0.33", "O -3.13 0.47 -2.93", "O -1.89 6.10 -0.56", "H -1.57 6.56 0.23", "O 1.18 5.43 -1.53", "O -1.58 5.82 -3.17", "Zn -1.27 1.16 -2.69", "H 1.61 5.10 -0.72", "O -7.35 0.12 -0.61", "H -0.47 -1.19 -2.14", "O -6.78 -2.69 -0.46", "H -6.61 -3.24 0.31", "H -5.41 0.71 -0.15", "Ga -6.84 0.15 -2.34"]}, "run_times": ["the ground state of a slab in VASP, in PBEsol and then r²SCAN and then HSE06, with its answer to a field (126 atoms): 1,788 s on 16 vCPUs (AMD EPYC).", "a core hole of a slab in VASP, in PBEsol and then r²SCAN and then HSE06, 9 runs (126 atoms): 781 to 1,822 s each on 16 vCPUs (AMD EPYC, Intel Xeon)."]}